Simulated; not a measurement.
{"formula": "LaOs2", "space_group": "P6_3/mmc", "property": "relaxed structure and ground state", "method": {"name": "r²SCAN", "program": "dft", "spin_orbit_shift_from": {"band gap": "r²SCAN+SOC", "formation energy": "r²SCAN+SOC"}, "in_general": "The crystal is relaxed with density functional theory in a plane-wave PAW code, using r²SCAN, a meta-GGA functional, with spin. DFT starts from a learned potential's guess (PET-MAD or PET-OMat) where that lies near the starting structure, and from the starting structure too where the guess goes far. A few collinear magnetic orders are tried wherever a moment survives, and the relaxation keeps the starting symmetry unless such an order lowers it. All this is at 0 K, for perfectly ordered crystals, without zero-point energy, spin–orbit coupling, a Hubbard U or long-range dispersion forces."}, "structure": {"cell": {"a": 5.341, "c": 9.314}, "sites": [["La", "4f", "1/3", "2/3", 0.0651], ["Os", "2a", 0, 0, 0], ["Os", "6h", 0.831, 0.662, 0.25]], "relaxed_in": "r²SCAN", "starting_structure": "a calculated one from the Materials Project", "before_relaxation": {"space_group": "P6_3/mmc", "cell": {"a": 5.346, "c": 9.327}, "sites": [["La", "4f", "1/3", "2/3", 0.0651], ["Os", "2a", 0, 0, 0], ["Os", "6h", 0.8308, 0.6616, 0.25]]}}, "values": {"volume_Å3_per_atom": 19.17, "density_g_per_cm3": 14.99, "formation_energy_eV_per_atom": -0.06, "cohesive_energy_eV_per_atom": 6.78, "band_gap_eV": 0.0, "formation_energy_with_spin_orbit_eV_per_atom": -0.082, "band_gap_with_spin_orbit_eV": 0.0, "magnetic_order": "none"}, "notes_on_the_results": {"notes": ["Relaxed LaOs₂: space group P6_3/mmc, 12 atoms in the primitive cell, 19.17 Å³ per atom, 14.99 g/cm³", "Neighbours: La has 12 Os (3 at 3.14, 6 at 3.18 and 3 at 3.30 Å) and 4 La (3 at 3.31 and 1 at 3.44 Å). Os1 has 6 Os at 2.80 Å and 6 La at 3.14 Å [icosahedron]. Os2 has 6 Os (2 at 2.63, 2 at 2.71 and 2 at 2.80 Å) and 6 La (4 at 3.18 and 2 at 3.30 Å) [icosahedron].", "Formation energy: −0.060 eV per atom, from double hcp La (space group P6_3/mmc) and hcp Os (space group P6_3/mmc).", "Cohesive energy: 6.78 eV per atom, from free atoms. The elements' own are La 3.93, Os 8.12. The calculated values leave out spin–orbit coupling, which lowers the cohesive energy of this crystal by 0.22 eV per atom, to 6.56. That estimate combines the change in its formation energy with those in the elements' own cohesive energies.", "Magnetism: no moments. No lower state came from starting with parallel or opposed spins.", "Band gap (r²SCAN): none, so it is a metal. The density of states at the Fermi level, averaged over about 0.1 eV, is 0.95 per eV per atom.", "In r²SCAN it is a metal with spin–orbit coupling and without it. The coupling hardly changes the density of states at the Fermi level.", "In r²SCAN the coupling lowers the formation energy by 0.022 eV per atom, to −0.082."]}, "run_times": {"this_calculation": ["r²SCAN single point, 8 runs (12 atoms): from 12 s (192 k-points, light settings) to 40 s (196 k-points, spin-polarised, light settings) on 4 vCPUs (Intel Xeon), summing to 3.9 min.", "r²SCAN single point, 4 runs (spin-polarised, light settings): from 16 s (12 atoms, 196 k-points) to 32 s (24 atoms, 96 k-points) on 16 vCPUs, summing to 94 s.", "r²SCAN relaxation, 2 runs (12 atoms): 12 s (245 k-points, 7 steps) and 31 s (486 k-points, 4 steps) on 16 vCPUs.", "r²SCAN single point with band energies (12 atoms, 320 k-points, bands at 90 k-points): 11 s on 16 vCPUs (AMD EPYC).", "r²SCAN single point with density of states (12 atoms, 144 k-points, 1,152-point k-mesh for the density of states): 10 s on 16 vCPUs (AMD EPYC).", "r²SCAN+SOC single point with density of states (12 atoms, 144 k-points, 1,152-point k-mesh for the density of states): 27 s on 16 vCPUs (AMD EPYC).", "Together these used 65 vCPU-minutes."]}}